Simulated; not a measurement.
{"formula": "BiPO4", "space_group": "P2_1/c", "property": "point defect", "of": {"defect": "F on O's site", "site": ["O", "4e", 0.4072, 0.2042, 0.1155]}, "method": {"name": "DD-RSH-CAM supercell at one k-point, with the atoms held where r²SCAN left them after a search in PBEsol, and corrected for its size", "program": "VASP 6.6.1, with our DFT code for the band gap and the permittivities, and pydefect 0.10.1 for the correction", "known_error": "Seventeen donors' levels were 0.19 eV from measured ones on average, but the six deeper than 0.1 eV were 0.4 off and the worst 1.7."}, "notes": ["VASP then ran DD-RSH-CAM on four of the defect's structures and on the perfect cell, with the atoms held. Those are the states that were stable in r²SCAN or might become so, and the hybrid hasn't tested any other charge. The valence-band top is the perfect cell's highest level, moved by r²SCAN's step from its k-point to the true top, and the gap of 6.5 eV is DD-RSH-CAM's by our DFT code. These values leave out spin–orbit coupling, which narrows the ground state's gap by 0.70 eV. DD-RSH-CAM's share of exact exchange falls from 100% at short range to 24% at long range, which is the inverse of the crystal's electronic permittivity, and is half way between at 0.3 Å.", "Only the nearest neighbours are listed, so longer bonds may be left out.", "In our tests on nine oxides of Zn, Cd or main-group metals, DD-RSH-CAM's gap was always wider than the measured one, by 0.7 eV on average. So this gap may be too wide, and levels may lie nearer one edge or both than is given.", "The remaining notes are on the crystal's structure and ground state.", "With spin–orbit coupling a gap in r²SCAN is usually too narrow, so it needn't be nearer the real one than the gap without."], "caution": "Some of these results are doubtful; see the notes after them.", "structure": {"cell": {"a": 6.486, "b": 6.966, "c": 8.172, "beta": 126.43}, "sites": [["Bi", "4e", 0.1979, 0.1429, 0.2858], ["P", "4e", 0.315, 0.6623, 0.2018], ["O", "4e", 0.1418, 0.6577, 0.6233], ["O", "4e", 0.1814, 0.5067, 0.2393], ["O", "4e", 0.3542, 0.6014, 0.0376], ["O", "4e", 0.4072, 0.2042, 0.1155]], "relaxed_in": "r²SCAN", "starting_structure": "a calculated one from the Materials Project"}, "values": {"host_band_gap_eV": 6.49, "stable_charges": [1, -1], "transition_levels": [{"charges": "+1/-1", "above_valence_band_eV": 5.26, "below_conduction_band_eV": 1.23}]}, "ground_state": {"method": "r²SCAN", "program": "our DFT code", "energy_above_hull_meV_per_atom": 0, "magnetic_order": "none"}, "notes_on_the_results": {"notes": ["Charges from +1 to −1 were calculated, in a supercell of 72 atoms whose images lie 9.5 Å apart. There, at one mean-value k-point, away from Γ, VASP relaxed twelve defect structures with PBEsol, and then, with r²SCAN, the best at each charge that the defect held. A relaxation stops, often at its first step in the second functional, once it is predicted to gain under 4 meV more in the first or 8 meV in the second, and that gain is counted. One that runs out of steps may have up to 50 meV left. The size correction (after Kumagai and Oba) uses a static permittivity of 21 to 72 by axis. Of three sites it is on the one that is lowest at a charge of +1, by 0.11 and 0.23 eV in PBEsol. Its other charges were started only there, and on another site its levels may differ. Of the four sites that O has, only three were calculated.", "As the Fermi level rises through the gap, the defect's charge goes from +1 to −1. (+1/−1) lies 5.26 eV above the valence-band top and 1.23 eV below the conduction-band bottom. It takes more than one electron at once (negative U), and there the charge 0 lies 0.29 eV higher.", "Counting from the valence-band top, the study from r²SCAN's energies, in HSE06's gap of 5.3 eV, has (+1/−1) at 4.28 eV. That puts (+1/−1) 1.05 eV below HSE06's conduction-band bottom.", "At a charge of +1, it has 1 P at 1.60 Å, where O had 1 P at 1.54 Å. At a charge of −1, it has 2 Bi at 2.24 Å and 4 O at 2.55 to 2.71 Å, where O had 1 P at 1.54 Å, 3 O at 2.39 to 2.90 Å and 1 Bi at 2.43 Å (of which 1 P is now 2.86 Å away), and lies 0.6 Å off the site, and one P atom has moved 0.9 Å away from the defect's site.", "At a charge of +1, DD-RSH-CAM leaves a force of 1.3 eV/Å, net of any in the perfect cell, on an atom, so that state might gain up to some tenths of an eV by relaxing.", "The remaining notes are on the crystal's structure and ground state.", "Without spin–orbit coupling, a wide gap in r²SCAN of an oxide of Bi is typically within about 10% of the measured edge of absorption."]}, "run_times": {"this_property": ["Our DFT code, r²SCAN DFPT permittivity and Born charges with their ground state (24 atoms, 36 k-points, further k-points of its own for the field's response): 30 s on 4 vCPUs (AMD EPYC).", "Our DFT code, RPA@r²SCAN dielectric matrix at one q-point with its ground state (24 atoms, 2 k-points, 1,239 empty bands, 150 eV screening cutoff): 39 s on 16 vCPUs (Intel Xeon).", "Our DFT code, DD-RSH-CAM single point (24 atoms, 3×3×3 k-mesh): 77 s on 16 vCPUs (Intel Xeon).", "Our DFT code, DD-RSH-CAM's screened stand-in single point with band energies (24 atoms, 3×3×3 k-mesh, bands at 4 k-points): 2.0 min on 16 vCPUs (Intel Xeon).", "Our DFT code, r²SCAN single point (24 atoms, 36 k-points): 11 s on 4 vCPUs (AMD EPYC).", "Our DFT code, HSE06 single point with band energies (24 atoms, 3×3×3 k-mesh, bands at 4 k-points): 81 s on 16 vCPUs (Intel Xeon).", "Our DFT code, r²SCAN single point with band energies (24 atoms, 72 k-points, bands at 4 k-points): 9 s on 16 vCPUs (Intel Xeon).", "Our DFT code, r²SCAN DFPT Γ-point phonons, permittivity and Born charges with their ground state (24 atoms, 36 k-points, further k-points of its own for the field's response): 58 s on 16 vCPUs (AMD EPYC).", "pydefect, finite-size charge corrections, 17 runs: 2 to 5 s each on 4 vCPUs, summing to 49 s.", "Its runs, timed or not, include those on the perfect crystal, and the semilocal search for the defect's structures."]}}